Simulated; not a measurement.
{"layers_of": "hfac", "formula": "C5HO2F6", "series": "Only the coverage changes.", "abbreviations": {"hfac": "hexafluoroacetylacetonate, C5HO2F6"}, "face": "Ir(111)", "about": "Part of a network of reactions for the thermal atomic layer deposition of Ir on itself. The slab was cut from the crystal at rev-vdW-DF2's lattice (a = 3.859 Å), and is 11.1 Å thick, with its lowest 67% of atoms held. In rev-vdW-DF2's tests of this slab with Cl, CO and an adatom, a finer k-mesh than the energies' moved an energy of adsorption by up to 0.02 eV (1.0%), a wider cell (where the site was the same) by 0.05 eV (2.3%), and more held layers by 0.06 eV (2.9%), where the percentages are of those energies' mean size.", "method": "Plane-wave PAW DFT in our DFT code. rev-vdW-DF2 made the structures and vibrations, from starts that learned potentials proposed, and r²SCAN+rVV10, optB88-vdW and RPBE are single points on those structures. optB88-vdW is close kin to rev-vdW-DF2, so their agreement shows little. RPBE has no dispersion, so it binds large fragments too weakly, to the slab and to each other. A star marks what is adsorbed. Energies are electronic, with no zero-point energy unless they say so. PET-MAD ran with D3 dispersion. The slab is Ir150, with its lowest 100 atoms held, in a cell of 1.61 nm² by 32.5 Å, with a dipole correction. Its k-mesh is 2×2 shifted for structures and 3×3 shifted for energies, which are extrapolated from a Gaussian smearing of 0.2 eV. Each energy had a search for lower electronic states. rev-vdW-DF2's also tested for a magnet, and the other methods have spin only where it found one. Each layer is the lowest that was found with every copy whole and touching the slab, and with no atom of the slab over about 1.8 Å from its site. It has to repeat with the cell, so an order that doesn't fit is missed. Copies may not come within bonding distance, of about 1.25 single bonds, except by metal, Si or B atoms, or as bare P. Nothing here tests a layer against breaking up, or against a compound of the film. The cell holds only a few copies, and some counts can't pack evenly in it. So where the binding jumps, and by how much, depends on the cell as well as on the ligand. ", "known_errors": ["Against 9 binding energies of H, O and small molecules on Ru, Rh and Ir, derived from measurements, the mean absolute error was 0.33 eV (29% of the mean size) in rev-vdW-DF2, 0.49 (43%) in r²SCAN+rVV10, 0.33 (29%) in optB88-vdW and 0.29 (25%) in RPBE. In rev-vdW-DF2, all of them were too strong. RPBE's error is mostly that of NH₃ and two alkanes, which it binds too weakly or not at all. In rev-vdW-DF2, 7 differences between them of over 0.2 eV (0.61 on average) were 25% off, and 100% had the right sign. So rev-vdW-DF2 missed our pass mark (0.2 eV and 25%, with differences under 50% off and 85% right in sign). Trends between faces are barely tested. No measured case had a halogen, a precursor or a large ligand, or was on Mo or a compound.", "Against the 7 densest layers seen in vacuum on Ru and Rh, the mean absolute error was 0.10 of a layer (17% of the mean size) in rev-vdW-DF2, 0.14 (23%) in r²SCAN+rVV10, 0.10 (17%) in optB88-vdW and 0.08 (14%) in RPBE. Ours end where one more molecule binds by under 30 kT, partly at assumed temperatures, and Cl's and Br's were 56% and 31% too dense in rev-vdW-DF2, though slow sticking may limit the measured ones. Against 2 measured falls of binding with coverage on Ru, the mean absolute error was 0.18 eV (41% of the mean size) in rev-vdW-DF2, 0.15 (34%) in r²SCAN+rVV10, 0.18 (40%) in optB88-vdW and 0.07 (16%) in RPBE. So rev-vdW-DF2 met our pass mark (20% in the layers, and 0.2 eV and 50% in the falls). No measured case was of a large ligand, or on Mo or a compound.", "For 42 random fragments and faces, a search twice as long from another seed differed by 0.010 eV a copy on average over 216 counts (4% of their mean change with coverage), and 0.24 at worst, where no atom of the slab had moved by over 0.8 Å. Where one had, it was 0.037 eV a copy on average over 69 counts (11% of their mean change with coverage), and 0.23 at worst.", "In 54 random cases with no spin in the narrower cells, VASP's r²SCAN+rVV10 gave the changes in a copy's mean energy with coverage within 0.011 eV of this program's on average (2.4% of their mean size), and 0.05 eV at worst."], "search": "At each count the learned potential PET-MAD began 80 to 112 relaxations, of ordered and random arrangements and of changes to the lowest. Another learned potential also ranked the lowest, with short anneals. DFT relaxed up to 5 of each count, and a lower one may exist.", "reaction": "2 H2O(g) + 5 CH4(g) + 6 HF(g) → hfac* + 14.5 H2(g)", "how_to_read": "A further copy's energy is the mean for those added since the row before. Structures have z from the clean slab's highest atom, and leave out H. Distances between copies leave out H.", "clean_face_in_rev-vdW-DF2": {"sides_Å": [[13.64, 0.0], [-6.82, 11.82]], "repeats_of_its_smallest_cell": 25, "work_function_eV": 5.75, "highest_atoms_Å": "Ir 0.00 0.00 -2.18; Ir -1.36 2.36 -2.18; Ir -2.73 4.72 -2.18; Ir -4.09 7.09 -2.18; Ir -5.45 9.45 -2.18; Ir 2.73 0.00 -2.18; Ir 1.37 2.36 -2.18; Ir 0.00 4.72 -2.18; Ir -1.36 7.09 -2.18; Ir -2.73 9.45 -2.18; Ir 5.46 0.00 -2.18; Ir 4.10 2.36 -2.18; Ir 2.73 4.72 -2.18; Ir 1.37 7.09 -2.18; Ir 0.00 9.45 -2.18; Ir 8.19 0.00 -2.18; Ir 6.82 2.36 -2.18; Ir 5.46 4.72 -2.18; Ir 4.10 7.09 -2.18; Ir 2.73 9.45 -2.18; Ir 10.92 0.00 -2.18; Ir 9.55 2.36 -2.18; Ir 8.19 4.72 -2.18; Ir 6.82 7.09 -2.18; Ir 5.46 9.45 -2.18; Ir 0.00 1.57 0.00; Ir -1.36 3.94 0.00; Ir -2.73 6.30 0.00; Ir -4.09 8.66 0.00; Ir -5.46 11.03 0.00; Ir 2.73 1.57 0.00; Ir 1.37 3.94 0.00; Ir 0.00 6.30 0.00; Ir -1.36 8.66 0.00; Ir -2.73 11.03 0.00; Ir 5.46 1.57 0.00; Ir 4.09 3.94 0.00; Ir 2.73 6.30 0.00; Ir 1.37 8.66 0.00; Ir 0.00 11.03 0.00; Ir 8.19 1.57 0.00; Ir 6.82 3.94 0.00; Ir 5.46 6.30 0.00; Ir 4.09 8.66 0.00; Ir 2.73 11.03 0.00; Ir 10.92 1.57 0.00; Ir 9.55 3.94 0.00; Ir 8.19 6.30 0.00; Ir 6.82 8.66 0.00; Ir 5.46 11.03 0.00"}, "layers": [{"copies": 1, "per_nm²": 0.6, "each_further_copy_eV": {"rev-vdW-DF2": 8.55, "r²SCAN+rVV10": 8.78, "optB88-vdW": 8.3, "RPBE": 12.16, "range": "3.86 eV, 41% of their mean size (0.48 eV without RPBE)", "signs": "agree"}, "in_rev-vdW-DF2": {"copies_by_their_bonds": {"C to 1 Ir (×3); O to 1 Ir; O to 2 Ir": 1}, "bonds_to_the_slab_Å": {"C–Ir": "2.09 to 2.24", "O–Ir": "2.03 to 2.29"}, "mean_bader_charge_e": -1.07, "work_function_eV": 5.95, "largest_move_of_a_slab_atom_Å": 0.23, "structure_Å": "O 5.18 6.60 2.04; C 4.48 7.73 2.22; C 5.04 9.05 2.16; C 6.50 9.34 1.94; O 6.67 10.75 1.75; C 7.41 8.92 3.11; F 7.49 7.58 3.25; F 8.67 9.40 2.97; F 6.92 9.42 4.28; C 3.31 7.52 3.20; F 2.47 8.58 3.25; F 3.81 7.33 4.44; F 2.58 6.42 2.88"}}, {"copies": 2, "per_nm²": 1.2, "each_further_copy_eV": {"rev-vdW-DF2": 8.52, "r²SCAN+rVV10": 8.91, "optB88-vdW": 8.15, "RPBE": 11.72, "range": "3.57 eV, 38% of their mean size (0.76 eV without RPBE)", "signs": "agree"}, "mean_of_all_copies_eV": {"rev-vdW-DF2": 8.53, "r²SCAN+rVV10": 8.84, "optB88-vdW": 8.22, "RPBE": 11.94}, "in_rev-vdW-DF2": {"copies_by_their_bonds": {"C to 1 Ir (×2); O to 1 Ir (×2)": 2}, "bonds_to_the_slab_Å": {"C–Ir": "2.15 to 2.17", "O–Ir": "2.01 to 2.10"}, "to_the_nearest_other_copy_Å": "3.00", "mean_bader_charge_e": -0.82, "work_function_eV": 6.06, "largest_move_of_a_slab_atom_Å": 0.1, "structure_Å": "O 5.15 6.27 2.12; C 4.58 7.28 2.62; C 4.68 8.65 2.16; C 6.09 9.29 2.03; O 5.90 10.66 1.96; C 7.05 9.01 3.20; F 8.22 9.65 3.06; F 7.31 7.69 3.35; F 6.49 9.43 4.37; C 3.70 6.98 3.86; F 4.30 7.44 4.98; F 2.50 7.61 3.73; F 3.47 5.67 4.00; O 1.54 3.69 2.12; C 0.96 2.69 2.62; C -0.27 2.09 2.15; C -1.53 2.99 2.02; O -2.62 2.14 1.96; C -1.76 3.96 3.20; F -2.92 4.64 3.07; F -0.76 4.86 3.32; F -1.83 3.27 4.36; C 1.66 2.08 3.87; F 0.97 2.41 4.98; F 1.68 0.73 3.77; F 2.91 2.52 3.99"}}, {"copies": 3, "per_nm²": 1.9, "each_further_copy_eV": {"rev-vdW-DF2": 8.34, "r²SCAN+rVV10": 8.65, "optB88-vdW": 7.98, "RPBE": 11.93, "range": "3.95 eV, 43% of their mean size (0.67 eV without RPBE)", "signs": "agree"}, "mean_of_all_copies_eV": {"rev-vdW-DF2": 8.47, "r²SCAN+rVV10": 8.78, "optB88-vdW": 8.14, "RPBE": 11.94}, "in_rev-vdW-DF2": {"copies_by_their_bonds": {"C to 1 Ir (×2); O to 1 Ir (×2)": 3}, "bonds_to_the_slab_Å": {"C–Ir": "2.15 to 2.16", "O–Ir": "2.01 to 2.11"}, "to_the_nearest_other_copy_Å": "3.01 to 3.02", "mean_bader_charge_e": -0.8, "work_function_eV": 6.14, "largest_move_of_a_slab_atom_Å": 0.11, "structure_Å": "O 6.50 -0.82 2.12; C 5.94 0.19 2.63; C 6.02 1.55 2.14; C 7.43 2.20 2.03; O 7.23 3.57 1.96; C 8.38 1.93 3.21; F 9.56 2.57 3.06; F 8.64 0.61 3.36; F 7.83 2.37 4.37; C 5.07 -0.11 3.87; F 5.60 0.49 4.96; F 3.83 0.40 3.67; F 4.96 -1.42 4.11; O 0.13 6.59 2.12; C 1.28 6.58 2.62; C 2.42 5.83 2.14; C 2.28 4.28 2.03; O 3.57 3.77 1.96; C 1.57 3.59 3.21; F 1.54 2.25 3.06; F 0.30 4.03 3.36; F 2.23 3.85 4.37; C 1.46 7.48 3.87; F 1.70 6.73 4.96; F 2.53 8.30 3.67; F 0.38 8.24 4.10; O 9.74 8.41 2.12; C 9.15 7.42 2.63; C 7.92 6.81 2.15; C 6.66 7.70 2.03; O 5.57 6.85 1.96; C 6.42 8.67 3.21; F 5.28 9.37 3.06; F 7.43 9.55 3.36; F 6.31 7.97 4.36; C 9.83 6.81 3.87; F 9.04 6.93 4.95; F 10.05 5.49 3.65; F 11.01 7.39 4.13"}}, {"copies": 4, "per_nm²": 2.5, "each_further_copy_eV": {"rev-vdW-DF2": 8.96, "r²SCAN+rVV10": 9.1, "optB88-vdW": 8.5, "RPBE": 13.24, "range": "4.74 eV, 48% of their mean size (0.60 eV without RPBE)", "signs": "agree"}, "mean_of_all_copies_eV": {"rev-vdW-DF2": 8.59, "r²SCAN+rVV10": 8.86, "optB88-vdW": 8.23, "RPBE": 12.26}, "in_rev-vdW-DF2": {"copies_by_their_bonds": {"C to 1 Ir (×2); O to 1 Ir (×2)": 4}, "bonds_to_the_slab_Å": {"C–Ir": "2.14 to 2.17", "O–Ir": "1.99 to 2.13"}, "to_the_nearest_other_copy_Å": "2.55", "mean_bader_charge_e": -0.78, "work_function_eV": 6.15, "largest_move_of_a_slab_atom_Å": 0.14, "structure_Å": "O 2.92 11.31 2.16; C 4.05 11.20 2.68; C 5.18 10.49 2.12; C 5.06 8.94 2.03; O 6.35 8.45 1.94; C 4.43 8.27 3.27; F 3.29 8.90 3.65; F 4.14 6.97 3.05; F 5.28 8.32 4.32; C 4.29 11.92 4.03; F 4.81 11.07 4.94; F 3.17 12.44 4.53; F 5.18 12.91 3.82; O 5.59 1.31 2.10; C 6.70 1.38 2.67; C 7.86 2.09 2.16; C 7.71 3.64 2.01; O 8.99 4.16 1.93; C 6.97 4.35 3.16; F 7.57 4.08 4.35; F 6.98 5.69 3.01; F 5.68 3.95 3.26; C 6.79 0.59 4.01; F 5.59 0.30 4.51; F 7.44 -0.57 3.77; F 7.48 1.29 4.93; O -1.63 3.89 2.10; C -2.12 4.88 2.69; C -2.18 6.23 2.14; C -0.79 6.94 2.02; O -1.03 8.29 1.95; C 0.17 6.71 3.20; F 1.28 7.45 3.08; F -0.43 7.07 4.37; F 0.54 5.41 3.32; C -2.61 4.59 4.14; F -3.23 3.40 4.22; F -3.45 5.54 4.56; F -1.55 4.55 4.97; O -2.79 10.81 2.10; C -3.91 10.86 2.67; C -5.10 11.52 2.16; C -5.07 13.08 2.04; O -6.38 13.50 1.93; C -4.52 13.82 3.28; F -4.32 15.14 3.04; F -5.39 13.72 4.31; F -3.35 13.31 3.71; C -4.02 10.06 3.98; F -4.74 8.94 3.71; F -4.67 10.75 4.93; F -2.82 9.68 4.45"}}, {"copies": 5, "per_nm²": 3.1, "each_further_copy_eV": {"rev-vdW-DF2": 10.28, "r²SCAN+rVV10": 10.21, "optB88-vdW": 9.8, "RPBE": 15.52, "range": "5.72 eV, 50% of their mean size (0.48 eV without RPBE)", "signs": "agree"}, "mean_of_all_copies_eV": {"rev-vdW-DF2": 8.93, "r²SCAN+rVV10": 9.13, "optB88-vdW": 8.54, "RPBE": 12.91}, "in_rev-vdW-DF2": {"copies_by_their_bonds": {"C to 1 Ir (×2); O to 1 Ir (×2)": 5}, "bonds_to_the_slab_Å": {"C–Ir": "2.13 to 2.16", "O–Ir": "1.99 to 2.13"}, "to_the_nearest_other_copy_Å": "2.54", "mean_bader_charge_e": -0.73, "work_function_eV": 6.09, "largest_move_of_a_slab_atom_Å": 0.1, "structure_Å": "O 2.85 6.06 2.16; C 2.18 5.16 2.71; C 1.05 4.47 2.11; C -0.23 5.36 2.03; O -1.34 4.55 1.88; C -0.53 6.13 3.33; F -1.46 7.07 3.14; F -0.97 5.30 4.29; F 0.57 6.76 3.84; C 2.60 4.72 4.14; F 3.44 5.58 4.72; F 3.19 3.51 4.02; F 1.53 4.56 4.95; O 9.67 8.43 2.16; C 9.00 7.53 2.71; C 7.87 6.84 2.11; C 6.59 7.72 2.03; O 5.49 6.92 1.88; C 6.29 8.50 3.33; F 5.36 9.44 3.13; F 5.86 7.66 4.29; F 7.40 9.12 3.84; C 9.42 7.08 4.14; F 10.26 7.94 4.72; F 10.01 5.87 4.02; F 8.35 6.92 4.95; O 9.67 3.70 2.16; C 9.00 2.80 2.71; C 7.87 2.11 2.11; C 6.59 3.00 2.03; O 5.49 2.19 1.88; C 6.29 3.77 3.33; F 5.36 4.71 3.14; F 5.86 2.93 4.29; F 7.40 4.40 3.84; C 9.42 2.36 4.14; F 10.26 3.22 4.72; F 10.01 1.15 4.02; F 8.36 2.20 4.95; O 2.85 10.79 2.16; C 2.18 9.89 2.71; C 1.05 9.20 2.11; C -0.23 10.09 2.03; O -1.33 9.28 1.88; C -0.53 10.86 3.33; F -1.46 11.80 3.14; F -0.96 10.02 4.29; F 0.58 11.49 3.84; C 2.60 9.45 4.14; F 3.44 10.31 4.71; F 3.19 8.24 4.02; F 1.54 9.29 4.95; O 2.85 1.34 2.16; C 2.18 0.44 2.71; C 1.05 -0.25 2.11; C -0.23 0.63 2.03; O -1.34 -0.17 1.88; C -0.53 1.41 3.33; F -1.46 2.35 3.14; F -0.97 0.57 4.29; F 0.58 2.03 3.84; C 2.60 -0.01 4.14; F 3.19 -1.22 4.02; F 1.54 -0.17 4.94; F 3.44 0.85 4.72"}}, {"copies": 6, "per_nm²": 3.7, "each_further_copy_eV": {"rev-vdW-DF2": 14.16, "r²SCAN+rVV10": 14.05, "optB88-vdW": 13.46, "RPBE": 19.3, "range": "5.84 eV, 38% of their mean size (0.70 eV without RPBE)", "signs": "agree"}, "mean_of_all_copies_eV": {"rev-vdW-DF2": 9.8, "r²SCAN+rVV10": 9.95, "optB88-vdW": 9.36, "RPBE": 13.98}, "in_rev-vdW-DF2": {"copies_by_their_bonds": {"C to 1 Ir (×2); O to 1 Ir (×2)": 2, "C to 1 Ir; O to 1 Ir (×2)": 2, "O to 1 Ir": 1, "C to 1 Ir (×3); O to 1 Ir (×2)": 1}, "bonds_to_the_slab_Å": {"C–Ir": "2.10 to 2.23", "O–Ir": "2.02 to 2.20"}, "to_the_nearest_other_copy_Å": "2.35 to 2.44", "mean_bader_charge_e": -0.62, "work_function_eV": 6.18, "largest_move_of_a_slab_atom_Å": 0.21, "structure_Å": "O -1.29 8.89 2.17; C -0.20 8.87 2.77; C 1.04 8.38 2.15; C 1.03 6.80 2.11; O 2.34 6.37 1.98; C 0.49 6.22 3.42; F 0.19 4.92 3.39; F 1.35 6.41 4.44; F -0.68 6.82 3.79; C -0.23 9.28 4.31; F -0.24 10.61 4.43; F 0.85 8.82 4.95; F -1.30 8.81 4.97; O 9.77 -0.89 2.15; C 10.09 0.13 2.79; C 10.22 1.45 2.17; C 8.85 2.15 1.96; O 9.05 3.52 1.93; C 7.71 1.74 2.91; F 6.54 2.32 2.58; F 7.95 2.01 4.21; F 7.51 0.40 2.81; C 10.14 -0.10 4.35; F 11.11 -0.95 4.70; F 10.27 1.05 5.03; F 8.97 -0.65 4.74; O 8.26 6.40 2.11; C 9.28 6.38 2.81; C 10.63 6.03 2.26; C 11.19 4.74 2.79; O 11.91 3.98 2.13; C 11.10 4.32 4.30; F 12.01 3.40 4.58; F 11.33 5.37 5.11; F 9.89 3.79 4.56; C 9.06 6.91 4.29; F 8.93 5.95 5.21; F 7.93 7.62 4.36; F 10.09 7.71 4.61; O 1.96 3.72 2.13; C 1.66 3.03 3.18; C 0.65 2.11 3.26; C -0.04 1.40 4.31; O -1.11 0.89 3.99; C 0.28 1.18 5.84; F -0.23 -0.01 6.21; F -0.36 2.14 6.56; F 1.57 1.18 6.20; C 2.42 3.44 4.45; F 1.55 3.69 5.46; F 3.29 2.52 4.86; F 3.10 4.58 4.25; O 4.10 8.46 2.09; C 4.40 7.46 2.76; C 5.25 6.35 2.21; C 5.11 4.98 2.76; O 4.61 4.02 2.16; C 5.96 4.65 4.05; F 5.59 3.54 4.67; F 7.23 4.51 3.60; F 5.99 5.65 4.94; C 4.16 7.74 4.29; F 3.81 6.68 5.02; F 5.30 8.25 4.82; F 3.20 8.65 4.42; O -4.46 9.02 2.00; C -5.26 10.10 2.07; C -4.83 11.44 2.01; C -3.41 11.87 2.02; O -3.37 13.24 1.84; C -2.90 11.60 3.45; F -1.84 12.34 3.76; F -2.68 10.30 3.66; F -3.89 11.92 4.34; C -6.53 9.90 2.87; F -6.30 10.06 4.18; F -7.53 10.75 2.55; F -7.01 8.66 2.64"}}], "denser_layers": "The search stopped once further copies bound over 3.5 eV more weakly than a lone one on PET-MAD. Beyond 5 in the cell further copies bind over 3.5 eV more weakly than a lone one in rev-vdW-DF2, so those rows are forced packings. A real layer may saturate well before that.", "unevenness": "In rev-vdW-DF2 these counts lie above patches of a thinner and a denser layer: 2 (0.13 eV a cell). Either the copies gather into islands, or the cell or the search missed a lower arrangement.", "whether_the_methods_agree_on_further_copies": {"margin_eV": 0.05, "on_each_member's_sign": {"agree": 6, "disagree": 0}, "on_each_pair's_order": {"agree": 13, "disagree": 2}}, "run_times": ["a search for a fragment's layers with the learned potential PET-MAD (234 atoms): 5,997 s on 16 vCPUs (AMD EPYC).", "anneals by molecular dynamics, and relaxations with a learned potential, and not DFT, 6 runs (164 to 234 atoms): 123 to 169 s each on one shared H100.", "relaxations with a learned potential, and not DFT, 6 runs (164 to 234 atoms): 2 to 3 s each on one shared H100.", "rev-vdW-DF2 relaxation of a slab in our DFT code, 26 runs (150 to 234 atoms): 177 to 1,229 s each on 16 vCPUs (AMD EPYC).", "a run of our DFT code that needed more memory, 4 runs (150 to 192 atoms): 257 to 425 s each on 16 vCPUs (AMD EPYC).", "rev-vdW-DF2 single point on a slab in our DFT code, with a search for lower electronic states, 5 runs (150 to 234 atoms): 979 to 1,566 s each on 32 vCPUs (AMD EPYC).", "r²SCAN+rVV10 single point on a slab in our DFT code, with a search for lower electronic states, 4 runs (150 to 192 atoms): 796 to 1,747 s each on 16 vCPUs (AMD EPYC).", "optB88-vdW single point on a slab in our DFT code, with a search for lower electronic states, 4 runs (150 to 192 atoms): 234 to 548 s each on 16 vCPUs (AMD EPYC).", "RPBE single point on a slab in our DFT code, with a search for lower electronic states, 4 runs (150 to 192 atoms): 158 to 380 s each on 16 vCPUs (AMD EPYC).", "rev-vdW-DF2 single point on a slab in our DFT code, with a search for lower electronic states (150 atoms): 92 s on 16 vCPUs (AMD EPYC).", "a run of our DFT code that needed more memory, 2 runs (178 to 192 atoms): 1,212 to 1,292 s each on 32 vCPUs (AMD EPYC).", "rev-vdW-DF2 single point on a slab in our DFT code, with a search for lower electronic states, 2 runs (178 to 192 atoms): 1,081 to 1,584 s each on 60 vCPUs (Intel Xeon).", "r²SCAN+rVV10 single point on a slab in our DFT code, with a search for lower electronic states, 3 runs (206 to 234 atoms): 662 to 868 s each on 32 vCPUs (AMD EPYC).", "optB88-vdW single point on a slab in our DFT code, with a search for lower electronic states, 3 runs (206 to 234 atoms): 234 to 251 s each on 32 vCPUs (AMD EPYC).", "RPBE single point on a slab in our DFT code, with a search for lower electronic states, 3 runs (206 to 234 atoms): 164 to 194 s each on 32 vCPUs (AMD EPYC)."]}